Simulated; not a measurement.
{"formula": "LiGeBO4", "space_group": "I-4", "property": "point defect", "of": {"defect": "B on Ge's site"}, "method": {"name": "r²SCAN supercell at one k-point, searched from several starting structures in PBEsol, corrected for its size, and set against HSE06's band edges", "program": "VASP 6.6.1, with our DFT code for the band edges and the permittivity, and pydefect 0.10.1 for the correction"}, "notes": ["Charges from +3 to −1 were calculated, in a supercell of 91 atoms whose images lie 10.1 Å apart. There, at one mean-value k-point, away from Γ, VASP relaxed 20 defect structures with PBEsol, and then, with r²SCAN, the best at each charge that the defect held. A relaxation stops, often at its first step in the second functional, once it is predicted to gain under 4 meV more in the first or 8 meV in the second, and that gain is counted. One that runs out of steps may have up to 50 meV left. The size correction (after Kumagai and Oba) uses a static permittivity of 6.0 to 6.9 by axis.", "Each charge's spin was chosen at a k-point that splits degenerate levels, and in PBEsol unless another came close there, so a higher one may be the true one. Only the nearest neighbours are listed, so longer bonds may be left out.", "The remaining notes are on the crystal's structure and ground state.", "The gap in r²SCAN is typically 20 to 30% too narrow, by our tests."], "caution": "Some of these results are doubtful; see the notes after them.", "structure": {"cell": {"a": 4.496, "c": 6.909}, "sites": [["Li", "2a", 0, 0, 0], ["Ge", "2b", 0, 0, 0.5], ["B", "2c", 0, 0.5, 0.25], ["O", "8g", 0.1706, 0.287, 0.3679]], "relaxed_in": "r²SCAN", "starting_structure": "a measured one from the Crystallography Open Database"}, "values": {"stable_charges": null, "transition_levels": null, "formation_energy_with_fermi_level_at_valence_band_top_eV": null, "formation_energy_with_fermi_level_in_mid_gap_eV": null}, "ground_state": {"method": "r²SCAN", "program": "our DFT code", "energy_above_hull_meV_per_atom": 0, "magnetic_order": "none"}, "notes_on_the_results": {"notes": ["The band edges are HSE06's, by our DFT code, 6.8 eV apart. Aligned by the mean electrostatic potential, HSE06's valence-band top lies 0.88 eV below r²SCAN's, and its conduction-band bottom 0.38 eV above r²SCAN's, whose gap is 5.52 eV with the supercell's settings. Unless it is said below, a deep level stays put while those edges move, so its depth changes by that edge's shift.", "The defect's levels aren't settled, since at a charge of +3 a run didn't finish or didn't settle.", "The study goes on without counting those runs of the defect, so none of the numbers below is settled. That leaves no calculated state at a charge of +3, though one there may be stable. It may lie far lower, so any formation energy below may be far too high, and any charge beyond those that were calculated is a guess. As the Fermi level rises through the gap, the defect's charge goes from +2 to 0, then −1. (+2/0) isn't settled: it comes out 0.25 eV above the valence-band top and 6.53 eV below the conduction-band bottom, but would move towards the trapped hole's level by as much as that one is too deep, divided by its change of charge. The crossing (+2/−1) doesn't depend on that, and lies 1.06 eV above the valence-band top. (0/−1) lies 2.68 eV above the valence-band top and 4.10 eV below the conduction-band bottom: its hole traps itself on a single O (one with 2 B and 1 Li neighbours). That comes from the closed shell's own orbital, counted from the band edge, which avoids the self-interaction that spreads such a carrier. This level moves with that edge, so HSE06's shift is no part of its depth. A missing state could only deepen the acceptor level.", "At a charge of −1, it has 4 O at 1.50 Å, where Ge had 4 O at 1.76 Å. At a charge of +2, with three unpaired electrons and 84% of the atoms' spin on eight O, it has 4 O at 1.48 Å, where Ge had 4 O at 1.76 Å. At a charge of 0 the defect has the trapped hole. 80% of its orbital is on one O, with 10% on another O nearby. The first O's 2 bonds to B, of 1.43 to 1.50 Å, lengthen by between 0.10 and 0.20 Å, and its bond to Li, of 1.98 Å, lengthens by 0.11 Å.", "Formation energy, not settled: 0.94 eV with the Fermi level in mid-gap (1.15 eV at the valence-band top and −2.45 eV at the conduction-band bottom), under the conditions of growth that favour the defect most, with chemical potentials, counted from the elements at 0 K, of −4.93 eV for B and −3.36 eV for Ge, in equilibrium with O₂ gas at 1000 K and 1 bar, solid LiBO₂ from the Materials Project and solid Li₃B₇O₁₂ from the Materials Project. Under the conditions that favour it least, it costs 1.03 eV more. Where the energy is below zero, the defect would form until it had moved the Fermi level.", "At a charge of 0 the defect can capture an electron from the conduction-band bottom, which frees 4.10 eV. Its luminescence isn't settled, since its levels aren't, so these numbers are only for information. The atoms then move, by 1.5 amu^½ Å in mass-weighted distance, and give 1.51 eV to phonons, so the emission peaks at 2.59 eV. Of that relaxation, 0.38 eV is the correction for the cell's size, mostly for the ions' polarisation beyond it. The motion and its forces are only those within the cell. By the forces that set off that motion, the phonons' mean energy is 101 meV, and so the Huang–Rhys factor is 15. That makes the band 0.92 eV wide at half its height in the cold, and 0.94 eV at 300 K. The two states' parabolas cross 1.1 eV up, which is the classical barrier to capture without light. Any error in HSE06's gap passes into these energies."], "on_the_method": {"known_error": "This sort of defect wasn't checked systematically, but donors' levels deeper than 0.1 eV were 0.4 eV from measured ones on average, and anion vacancies' 0.6 eV; formation energies were 0.5 eV off for Schottky and Frenkel pairs, nearly all in halides, and a like calculation of neutral oxygen vacancies was 0.8 eV off."}}, "run_times": {"this_property": ["Our DFT code, r²SCAN single point (7 atoms, 5×5×5 k-mesh): 3 s on 4 vCPUs (AMD EPYC 9R45).", "Our DFT code, HSE06 single point with band energies (7 atoms, 75 k-points, bands at 3 k-points): 15 s on 16 vCPUs (AMD EPYC).", "Our DFT code, r²SCAN single point with band energies (7 atoms, 245 k-points, bands at 4 k-points): 6 s on 4 vCPUs (AMD EPYC).", "Our DFT code, r²SCAN DFPT Γ-point phonons, permittivity and Born charges with their ground state (7 atoms, 5×5×5 k-mesh, further k-points of its own for the field's response): 13 s on 4 vCPUs (AMD EPYC 9R45).", "pydefect, finite-size charge corrections, 26 runs: 2 to 3 s each on 4 vCPUs (Intel Xeon), summing to 54 s.", "Its runs, timed or not, include those on the perfect crystal, and any on an element, but not those behind its hull of competing phases."]}}